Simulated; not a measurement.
{"formula": "Zr3Au", "space_group": "Pm-3n", "property": "phonon-limited electrical resistivity", "method": {"name": "Harmonic phonons and their coupling to the electrons by linear response in r²SCAN, without spin–orbit coupling, and then the Boltzmann equation, whose result our own script scales to the converged plasma energy", "program": "dft", "known_error": "In our tests it gave 0.35 to 1.6 times the measured resistivities of 37 compounds, and typically 0.85 times."}, "notes": ["The mesh of phonons stands for a supercell 11 Å wide. The electrons' smearing of 0.4 eV, with which the phonons were calculated, can hide a weak charge-density wave. For the sums over the Fermi surface, the phonons and their coupling were interpolated onto a much denser mesh.", "The wire is a square one along an edge of the cubic cell, whose walls scatter every electron diffusely. Wires in other directions may differ: in our two tests on cubic metals, they gave up to 7% more in NiAl, and about twice as much in ReO₃.", "Spin–orbit coupling is left out, which may matter with Au.", "In our tests on 20 superconductors, λ in r²SCAN was typically 1.5 times the value inferred from experiment."], "structure": {"cell": {"a": 5.508}, "sites": [["Zr", "6c", 0.25, 0, 0.5], ["Au", "2a", 0, 0, 0]], "relaxed_in": "r²SCAN", "starting_structure": "a measured one from the Crystallography Open Database"}, "values": {"resistivity_300K_microohm_cm": 51, "resistivity_rise_300K_percent_per_K": 0.36, "resistivity_77K_microohm_cm": 8.8, "resistivity_of_8nm_wire_along_best_of_three_axes_300K_microohm_cm": 65, "current_weighted_mean_free_path_300K_nm": 3.4, "drude_lifetime_300K_fs": 6.9, "electronic_thermal_conductivity_by_wiedemann_franz_300K_W_per_m_K": 14, "plasma_energy_eV": 3.7, "root_mean_square_fermi_speed_1e6_m_per_s": 0.34, "states_of_both_spins_at_fermi_level_per_eV_per_atom": 0.96, "electron_phonon_coupling_lambda": 0.65, "transport_electron_phonon_coupling": 0.65, "phonon_energy_below_which_half_of_the_transport_coupling_lies_meV": 14, "phonon_energy_below_which_half_of_the_resistivity_at_77K_lies_meV": 13}, "ground_state": {"method": "r²SCAN", "program": "dft", "energy_above_hull_meV_per_atom": 0, "magnetic_order": "none"}, "notes_on_the_results": {"notes": ["In μΩ cm, the resistivity is 1207 times the transport coupling, λ_tr, over the square of the plasma energy in eV, times 0.97 for how fully 300 K excites the phonons, and times 0.93 for the rest: the current favours the states that scatter least, and the bands change within kT of the Fermi level. The rise with temperature and the value at 77 K are by Ziman's formula, which at 77 K lay 10 to 80% above the full Boltzmann equation in our tests.", "The mean free path isn't scaled to the converged plasma energy, and its convergence with the mesh for the Fermi surface wasn't checked. With an eighth of the points on the mesh for the Fermi surface, the resistivity comes out within 1%, and the wire's differs by 6%. The density of states on the mesh for the Fermi surface is 3% above the converged one, so λ is probably about as much too high. The figure that is given for the states at the Fermi level is the converged one, and not the mesh's. The phonons' own mesh wasn't refined."]}, "run_times": {"this_property": ["r²SCAN single point, 2 runs (8 atoms): 6 s (54 k-points) and 11 s (9×9×9 k-mesh) on 4 vCPUs (AMD EPYC).", "r²SCAN relaxation (8 atoms, 256 k-points, 2 steps): 8 s on 4 vCPUs (AMD EPYC).", "r²SCAN DFPT electron–phonon coupling with its ground state, Boltzmann resistivity and Eliashberg equations (8 atoms, 6×6×6 k-mesh, 2×2×2 q-mesh, 16×16×16 fine k- and q-mesh): 23 min on 16 vCPUs (AMD EPYC).", "Together these used 6.1 vCPU-hours."]}}